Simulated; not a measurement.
{"formula": "KAm(NH2)4", "space_group": "C2/c", "property": "electric field gradients and quadrupole couplings", "method": {"name": "r²SCAN", "program": "dft", "known_error": "In our tests on 74 crystals, none a known magnet or with a U, 83 quadrupole couplings lay typically 10% from the measured ones, but small ones can be far off, and in four salts with nearly degenerate d orbitals Fe's Mössbauer splittings were mostly 1.6 to 3 times too large."}, "notes": ["The gradients are for atoms at rest. Vzz is the tensor's principal value of largest size. A coupling is the size of eQVzz/h, for the isotope's tabulated quadrupole moment Q (Stone, IAEA, INDC(NDS)-0833, 2021). A site's number counts its element's sites in the structure's order.", "Spin–orbit coupling is left out, which can move the gradients at and beside Am. In our tests it moved some heavy elements' by next to nothing, and Bi's in Bi₂Se₃ by over half.", "The gradients are those of the magnetic state, whose order, uneven filling of the orbitals or slight distortion can give a site a gradient or an asymmetry that the structure's symmetry forbids. Where it makes a site's atoms differ, the largest is given. An NQR line leaves out the hyperfine field of that order, which would split it.", "Our tests had no ²H, and no ¹⁴N in a molecule. Where water or a CH₃, NH₃ or NH₄ group turns, a measured coupling is an average, and can be far smaller.", "The remaining notes are on the crystal's structure and ground state.", "Nearly all the compounds of Am from which the hull is built are copies of like elements' compounds, so a missing competing phase is likelier than usual.", "A partly filled 5f shell has several states in r²SCAN, and a calculation can end in one that is up to 0.1 eV per atom above the lowest, with another gap and another ranking of the magnetic orders. In our tests against measurement, r²SCAN bound trivalent americium too weakly, by about 0.8 eV for each Am atom, and tetravalent by 0.4. So it can make americium divalent where it really isn't.", "The ground state's moments on americium are the spins alone, without the orbital moments that spin–orbit coupling brings. In trivalent americium, the usual kind, the orbital moment cancels the spin, so americium may really have no moment.", "r²SCAN puts the filled 5f levels of americium too high and the empty ones too low, so the real gap may be much wider than r²SCAN's.", "The ground state's two gaps alone don't show whether spin–orbit coupling has inverted the bands.", "With spin–orbit coupling a gap in r²SCAN is usually too narrow, unless the bands are inverted, so it needn't be nearer the real one than the gap without.", "r²SCAN can choose the wrong magnetic order, or give one to a crystal that really has none."], "caution": "Some of these results are doubtful; see the notes after them.", "structure": {"cell": {"a": 7.447, "b": 16.498, "c": 6.222, "beta": 121.92}, "sites": [["K", "4e", 0, 0.1922, 0.25], ["Am", "4e", 0, 0.433, 0.25], ["N", "8f", 0.2267, 0.4568, 0.7182], ["N", "8f", 0.2185, 0.3317, 0.2157], ["H", "8f", 0.1253, 0.0191, 0.1997], ["H", "8f", 0.1348, 0.1532, 0.7466], ["H", "8f", 0.1491, 0.3066, 0.039], ["H", "8f", 0.2321, 0.4203, 0.8545]], "relaxed_in": "r²SCAN", "starting_structure": "a guess, made by putting other elements into another crystal's structure, with its cell estimated from like compounds, by learned potentials and a fit to DFT's volumes"}, "values": {"sites": {"K": {"Vzz_1e21_V_per_m2": 1.82, "asymmetry": 0.56, "isotope": "39K", "quadrupole_coupling_size_MHz": 2.66, "highest_NQR_line_MHz": 1.4}, "Am": {"Vzz_1e21_V_per_m2": null}, "N1": {"Vzz_1e21_V_per_m2": -6.51, "asymmetry": 0.88, "Vzz_axis": "at 87° to the line to its nearest atom, an H", "isotope": "14N", "quadrupole_coupling_size_MHz": 3.22, "highest_NQR_line_MHz": 3.12}, "N2": {"Vzz_1e21_V_per_m2": -7.13, "asymmetry": 0.82, "Vzz_axis": "at 89° to the line to its nearest atom, an H", "isotope": "14N", "quadrupole_coupling_size_MHz": 3.52, "highest_NQR_line_MHz": 3.37}, "H1": {"Vzz_1e21_V_per_m2": 3.82, "asymmetry": 0.1, "isotope": "2H", "quadrupole_coupling_size_MHz": 0.264, "highest_NQR_line_MHz": 0.205}, "H2": {"Vzz_1e21_V_per_m2": 3.88, "asymmetry": 0.13, "isotope": "2H", "quadrupole_coupling_size_MHz": 0.268, "highest_NQR_line_MHz": 0.21}, "H3": {"Vzz_1e21_V_per_m2": 3.75, "asymmetry": 0.12, "isotope": "2H", "quadrupole_coupling_size_MHz": 0.259, "highest_NQR_line_MHz": 0.202}, "H4": {"Vzz_1e21_V_per_m2": 3.64, "asymmetry": 0.1, "isotope": "2H", "quadrupole_coupling_size_MHz": 0.251, "highest_NQR_line_MHz": 0.195}}}, "ground_state": {"method": "r²SCAN", "program": "dft", "energy_above_hull_meV_per_atom": 8, "magnetic_order": "ferromagnetic", "kind_of_order_is_decided_in_this_method": false}, "notes_on_the_results": {"notes": ["In 10²¹ V/m², Vzz comes out as +17.1 (asymmetry 0.73) at Am. That isn't given as a value, since the f shell may be partly filled, and this calculation can't be relied on for which of its orbitals are filled.", "By Löwdin's projections, N1's p orbital along the axis of Vzz holds 1.69 electrons, and the two across it 1.36 each on average; N2's p orbital along the axis of Vzz holds 1.75 electrons, and the two across it 1.36 each on average. These counts move charge from anions to cations, so they compare only between sites with like neighbours, and to about 0.03 electron. In our tests such counts followed large changes of a gradient, but not always those of about 10%.", "Where the asymmetry is near 1, Vzz's sign and axis say little.", "The remaining notes are on the crystal's structure and ground state.", "The magnetic order is undecided, since the lowest states are too close to rank with confidence.", "The gap depends on the order: in r²SCAN and on the same k-points, another state, with opposed spins and no net moment, has a gap that is 0.06 eV wider."]}, "run_times": {"this_property": ["r²SCAN single point with electric field gradients (28 atoms, 144 k-points, spin-polarised): 29 s on 16 vCPUs (Intel Xeon).", "r²SCAN single point (28 atoms, 144 k-points, spin-polarised): 40 s on 16 vCPUs (Intel Xeon).", "Together these used 18 vCPU-minutes."]}}